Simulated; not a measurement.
{"material": "amorphous SiO₂/largely crystalline HfO₂ with an oxide layer of 50% Ce and 50% Zr", "family": "dipole layers between amorphous silica and largely crystalline hafnia", "design": {"dopant": "Ce", "codopant": "Zr", "share": 50}, "added_cations_1e14_per_cm2": {"Ce": 3.63, "Zr": 3.63}, "method": "Learned potentials made this structure. NEP89 quenched the two films, and PET-MAD relaxed them, and then, with every mass set to 25 u, melted the middle of the stack at 5000 K, held it at 3200 K for 4.5 ps, cooled it to 1400 K in 9 ps and then to 100 K, and relaxed it. r²SCAN at 500 eV (PAW, Γ point, dipole correction) then relaxed it for up to 12 steps, towards 0.12 eV/Å. Atoms tagged 0 stayed where the potentials put them, and those tagged 2 moved as one body. The undoped stacks' and crystalline oxides' values were calculated beforehand in the DFT code, with the same PAW files. A threshold shift is the vacuum step of a blank, which is the same stack with a layer of HfO₂, less this stack's.", "check_against_measurements": "This method missed its check: for six elements, differences between mean shifts were 0.32 V off, where 0.25 was allowed and predicting no change gives 0.44. That supports a large change's direction, and not its size. The other quantities are unchecked. No measured shift was compared for Ce. No measured shift was compared for Zr.", "limits": "There is no silicon channel, gate metal or fixed charge, and the layer was put at the interface by hand. The potentials have no explicit long-range electrostatics. PET-MAD's energies favour large dipoles more than r²SCAN's do, so it probably exaggerates differences between layers. The slab's free faces can set its gap. The melt's height is fixed by an assumed volume for each oxide, which the added thickness mostly repeats.", "note": "This is one small glass. Its step scatters from glass to glass by 0.6 to 1.2 V, depending on the layer, so only the mean of many is a prediction. A state's shares are as the DFT code divides it among the atoms, and another division would give other shares.", "zero_of_the_shifts": "The blank only adds HfO₂ to HfO₂, which should shift nothing, yet its vacuum step lies 0.26 ± 0.05 V from that of the stack with no layer, for an unknown cause. So the zero of these shifts is unsure by about that much, and those from the blank were mostly more negative than the measured ones.", "threshold_shift_of_all_cells_V": {"mean": -0.404, "standard_error": 0.06, "cells": 124, "mean_from_the_stack_with_no_layer": -0.144}, "r2SCAN": {"vacuum_step_hafnia_less_silica_eV": -0.878, "slab_gap_eV": 0.915, "highest_filled_state_shares": {"O": 0.94, "Si": 0.0, "Hf": 0.04, "Ce": 0.0, "Zr": 0.02}, "lowest_empty_state_shares": {"O": 0.03, "Si": 0.0, "Hf": 0.0, "Ce": 0.97, "Zr": 0.0}, "threshold_shift_V": -0.149, "largest_force_left_eV_per_angstrom": 0.054, "dopants": {"Ce": {"effective_coordination_number": 4.34, "oxygen_bond_angstrom": 2.194, "share_of_its_oxygens_on_Si": 0.39, "share_of_its_oxygens_on_Hf": 0.72}, "Zr": {"effective_coordination_number": 5.04, "oxygen_bond_angstrom": 2.06, "share_of_its_oxygens_on_Si": 0.06, "share_of_its_oxygens_on_Hf": 0.76}}, "Si_O_Si_bridges": 43, "oxygens_on_one_Si": 10, "O_O_bonds": 0}, "structure_from_the_learned_potentials": {"cell_angstrom": [10.5, 10.5, 29.0], "elements": "O Si O Si O O O O O O Si O Si O O O O Si O Si O O O Si O O Si O O O O Si Si Si O O Si O Si O O O O O O O Si Si Si O Si O Si Si O Si O O O O Si O Si Si O O O O O O Si O O Hf O O O O O O O Hf O O Hf O O Hf Hf Hf Hf O O O O O Hf O O O O O Hf O Hf Hf Hf O Hf O Hf Hf O O O Hf O Hf Hf O O O O Hf O O O O O O Hf O O Hf O O Hf O O Hf Hf O O O Ce O Ce O Zr O O Ce O O O O O Zr O O O Zr O O Ce O Zr O", "tags": "100011000101101101011011100110011111000111001110001001111000010000000100112112122211122211122211212112212121122112112112212212222112221121122211111111111111111111111111", "positions_angstrom": [[1.076, 2.805, 10.504], [8.499, 0.38, 6.339], [6.005, 5.307, 7.931], [9.253, 5.872, 6.874], [8.783, 2.967, 15.816], [7.026, 3.552, 9.68], [2.183, 1.842, 8.12], [8.112, 10.235, 7.782], [0.698, 2.908, 6.199], [6.325, 8.927, 9.251], [9.8, 2.844, 7.046], [10.432, 6.196, 10.428], [0.963, 1.781, 9.242], [5.594, 0.103, 7.313], [0.975, 4.618, 12.308], [9.362, 10.351, 11.768], [1.512, 9.627, 7.788], [6.383, 7.803, 10.443], [10.091, 1.973, 8.383], [9.296, 7.158, 9.723], [4.524, 4.146, 9.802], [7.318, 10.379, 5.327], [6.575, 0.944, 9.71], [4.138, 5.407, 10.749], [8.373, 2.153, 11.308], [7.854, 5.862, 6.042], [1.434, 7.113, 6.025], [1.15, 9.28, 11.821], [2.671, 8.363, 9.804], [1.994, 0.681, 5.759], [9.397, 4.352, 7.413], [1.298, 5.812, 11.215], [0.01, 9.792, 10.826], [1.008, 2.926, 12.152], [9.745, 9.937, 15.357], [6.382, 8.504, 11.913], [5.011, 2.874, 6.124], [5.503, 6.865, 5.824], [4.252, 7.87, 5.832], [7.814, 6.992, 10.369], [2.57, 5.529, 10.261], [0.788, 0.358, 9.926], [9.069, 6.907, 8.137], [4.816, 9.271, 5.116], [9.864, 8.652, 9.89], [5.129, 6.7, 10.43], [7.294, 2.557, 16.265], [2.5, 8.381, 8.18], [2.096, 2.129, 6.515], [8.59, 2.023, 6.317], [2.501, 8.502, 11.456], [5.71, 4.23, 5.543], [5.738, 3.947, 8.807], [8.929, 1.214, 12.516], [6.736, 5.07, 13.313], [6.945, 2.249, 10.626], [10.253, 2.14, 12.887], [1.685, 7.072, 7.644], [0.053, 6.23, 5.906], [9.991, 10.393, 6.033], [1.025, 9.971, 6.258], [6.865, 3.167, 17.782], [6.66, 10.376, 8.494], [6.28, 5.552, 6.33], [3.852, 8.416, 7.298], [5.303, 1.534, 5.242], [3.381, 3.003, 6.09], [5.571, 2.79, 7.669], [1.128, 8.597, 5.43], [2.324, 2.406, 12.883], [5.718, 0.02, 5.689], [2.946, 6.941, 5.339], [9.977, 6.283, 18.944], [3.058, 8.822, 19.612], [6.442, 9.212, 22.064], [5.89, 5.812, 17.797], [3.901, 4.114, 14.792], [6.44, 3.965, 22.066], [1.276, 4.978, 20.269], [8.193, 3.639, 23.877], [8.192, 8.891, 23.877], [4.69, 5.08, 22.359], [4.588, 2.649, 19.35], [3.122, 7.53, 17.956], [10.256, 0.998, 19.651], [9.941, 9.214, 22.061], [1.199, 1.197, 23.824], [8.191, 10.328, 22.351], [2.842, 3.586, 19.917], [9.935, 8.185, 19.789], [7.808, 9.764, 15.473], [9.944, 1.239, 21.87], [4.693, 1.197, 23.824], [2.938, 3.966, 22.066], [6.459, 0.861, 19.06], [7.721, 9.007, 17.277], [4.693, 10.327, 22.352], [1.458, 7.586, 19.89], [1.189, 3.637, 23.884], [1.396, 1.264, 15.674], [10.382, 1.113, 17.682], [6.442, 6.49, 21.874], [2.941, 7.743, 23.456], [3.89, 2.142, 16.77], [2.941, 2.49, 23.451], [2.878, 2.267, 14.857], [9.942, 2.493, 23.452], [1.427, 6.379, 16.168], [6.843, 9.326, 18.946], [1.187, 8.89, 23.878], [1.191, 5.078, 22.359], [9.886, 4.344, 19.645], [4.291, 6.811, 15.197], [2.944, 1.243, 21.864], [8.654, 10.106, 20.049], [4.39, 0.811, 18.302], [4.687, 3.637, 23.88], [6.263, 6.332, 19.719], [5.418, 3.623, 13.414], [9.944, 3.962, 22.065], [8.184, 1.2, 23.821], [5.213, 8.023, 19.625], [1.198, 6.45, 23.828], [1.19, 10.33, 22.351], [1.179, 2.485, 19.824], [2.946, 6.493, 21.872], [2.94, 9.218, 22.069], [9.941, 6.489, 21.874], [8.193, 6.449, 23.83], [7.067, 0.994, 16.229], [6.768, 2.648, 19.756], [6.44, 1.24, 21.865], [4.693, 8.887, 23.877], [6.442, 7.741, 23.456], [1.054, 10.084, 20.283], [7.912, 4.865, 20.195], [9.942, 7.745, 23.453], [5.21, 9.662, 17.48], [4.621, 1.59, 13.987], [6.439, 2.492, 23.449], [8.193, 5.079, 22.357], [4.692, 6.447, 23.834], [7.862, 7.688, 19.726], [0.026, 8.782, 18.021], [4.824, 4.256, 17.068], [2.363, 9.129, 15.506], [6.272, 7.057, 13.801], [7.843, 7.821, 14.641], [0.114, 2.77, 16.409], [4.743, 5.036, 20.305], [2.862, 4.644, 18.211], [5.425, 10.485, 12.871], [1.418, 3.784, 15.176], [5.636, 9.302, 14.628], [2.705, 10.157, 18.082], [4.234, 5.002, 12.314], [5.837, 2.33, 11.813], [0.783, 9.94, 16.552], [7.764, 0.722, 13.534], [6.252, 3.414, 15.354], [8.796, 2.514, 19.722], [1.462, 6.226, 18.253], [0.152, 4.146, 17.833], [3.758, 9.194, 12.138], [2.334, 5.736, 14.526], [2.009, 7.014, 12.139], [3.959, 8.484, 16.341], [4.305, 10.377, 20.18]]}, "structure_after_r2SCAN": {"cell_angstrom": [10.5, 10.5, 29.0], "elements": "O Si O Si O O O O O O Si O Si O O O O Si O Si O O O Si O O Si O O O O Si Si Si O O Si O Si O O O O O O O Si Si Si O Si O Si Si O Si O O O O Si O Si Si O O O O O O Si O O Hf O O O O O O O Hf O O Hf O O Hf Hf Hf Hf O O O O O Hf O O O O O Hf O Hf Hf Hf O Hf O Hf Hf O O O Hf O Hf Hf O O O O Hf O O O O O O Hf O O Hf O O Hf O O Hf Hf O O O Ce O Ce O Zr O O Ce O O O O O Zr O O O Zr O O Ce O Zr O", "tags": "100011000101101101011011100110011111000111001110001001111000010000000100112112122211122211122211212112212121122112112112212212222112221121122211111111111111111111111111", "positions_angstrom": [[1.092, 2.871, 10.436], [8.499, 0.38, 6.339], [6.005, 5.307, 7.931], [9.253, 5.872, 6.874], [8.892, 3.088, 15.57], [7.078, 3.58, 9.607], [2.183, 1.842, 8.12], [8.112, 10.235, 7.782], [0.698, 2.908, 6.199], [6.306, 8.938, 9.225], [9.8, 2.844, 7.046], [10.449, 6.258, 10.4], [0.97, 1.798, 9.229], [5.594, 0.103, 7.313], [1.041, 4.678, 12.219], [9.385, 10.409, 11.723], [1.512, 9.627, 7.788], [6.385, 7.814, 10.402], [10.091, 1.973, 8.383], [9.301, 7.202, 9.705], [4.537, 4.148, 9.809], [7.318, 10.379, 5.327], [6.644, 0.948, 9.707], [4.134, 5.464, 10.668], [8.506, 2.228, 11.207], [7.854, 5.862, 6.042], [1.434, 7.113, 6.025], [1.137, 9.267, 11.812], [2.688, 8.4, 9.789], [1.994, 0.681, 5.759], [9.397, 4.352, 7.413], [1.333, 5.864, 11.126], [0.029, 9.817, 10.801], [1.106, 2.994, 12.075], [9.89, 10.147, 15.084], [6.378, 8.531, 11.86], [5.011, 2.874, 6.124], [5.503, 6.865, 5.824], [4.252, 7.87, 5.832], [7.824, 7.026, 10.354], [2.58, 5.587, 10.138], [0.848, 0.385, 9.942], [9.069, 6.907, 8.137], [4.816, 9.271, 5.116], [9.86, 8.704, 9.85], [5.128, 6.736, 10.337], [7.403, 2.729, 16.048], [2.5, 8.381, 8.18], [2.096, 2.129, 6.515], [8.59, 2.023, 6.317], [2.523, 8.56, 11.426], [5.71, 4.23, 5.543], [5.738, 3.947, 8.807], [9.031, 1.308, 12.446], [6.802, 5.204, 12.985], [7.064, 2.284, 10.553], [10.364, 2.207, 12.834], [1.685, 7.072, 7.644], [0.053, 6.23, 5.906], [9.991, 10.393, 6.033], [1.025, 9.971, 6.258], [6.984, 3.38, 17.54], [6.66, 10.376, 8.494], [6.28, 5.552, 6.33], [3.852, 8.416, 7.298], [5.303, 1.534, 5.242], [3.381, 3.003, 6.09], [5.571, 2.79, 7.669], [1.128, 8.597, 5.43], [2.469, 2.492, 12.722], [5.718, 0.02, 5.689], [2.946, 6.941, 5.339], [10.216, 6.413, 18.668], [3.306, 8.952, 19.329], [6.706, 9.372, 21.722], [6.171, 6.081, 17.404], [4.059, 4.256, 14.648], [6.703, 4.125, 21.723], [1.522, 5.119, 19.941], [8.456, 3.799, 23.534], [8.455, 9.05, 23.534], [4.953, 5.239, 22.016], [4.752, 2.727, 19.123], [3.362, 7.626, 17.711], [10.413, 1.121, 19.343], [10.204, 9.373, 21.718], [1.462, 1.357, 23.481], [8.454, 10.488, 22.008], [3.008, 3.634, 19.628], [10.162, 8.306, 19.516], [7.962, 9.95, 15.317], [10.207, 1.398, 21.527], [4.956, 1.357, 23.481], [3.202, 4.126, 21.724], [6.703, 1.055, 18.782], [8.018, 9.263, 17.126], [4.956, 10.487, 22.009], [1.69, 7.743, 19.641], [1.453, 3.797, 23.541], [1.58, 1.378, 15.464], [10.524, 1.218, 17.386], [6.705, 6.649, 21.532], [3.204, 7.903, 23.113], [4.08, 2.31, 16.55], [3.204, 2.65, 23.108], [3.044, 2.409, 14.712], [10.205, 2.652, 23.109], [1.614, 6.5, 15.947], [7.029, 9.508, 18.76], [1.45, 9.05, 23.535], [1.454, 5.238, 22.016], [10.112, 4.443, 19.342], [4.456, 6.902, 15.011], [3.207, 1.403, 21.521], [8.862, 10.258, 19.795], [4.672, 0.946, 17.983], [4.95, 3.797, 23.537], [6.555, 6.481, 19.368], [5.531, 3.75, 13.235], [10.208, 4.122, 21.722], [8.448, 1.36, 23.478], [5.439, 8.125, 19.37], [1.461, 6.61, 23.485], [1.453, 10.489, 22.008], [1.298, 2.654, 19.527], [3.209, 6.653, 21.529], [3.203, 9.377, 21.726], [10.204, 6.649, 21.531], [8.456, 6.609, 23.487], [7.1, 1.175, 16.032], [6.936, 2.842, 19.541], [6.703, 1.4, 21.522], [4.956, 9.047, 23.534], [6.706, 7.901, 23.113], [1.302, 10.274, 19.942], [8.161, 5.018, 19.874], [10.205, 7.905, 23.11], [5.468, 9.74, 17.235], [4.753, 1.679, 13.844], [6.703, 2.652, 23.106], [8.456, 5.239, 22.014], [4.955, 6.606, 23.491], [8.107, 7.85, 19.45], [0.282, 8.878, 17.735], [5.003, 4.503, 16.868], [2.537, 9.224, 15.222], [6.477, 7.14, 13.755], [8.05, 8.035, 14.46], [0.235, 2.866, 16.13], [5.119, 5.11, 19.92], [3.062, 4.741, 17.94], [5.498, 10.566, 12.749], [1.566, 3.905, 14.948], [5.762, 9.385, 14.498], [2.996, 10.265, 17.752], [4.203, 5.093, 12.237], [5.951, 2.391, 11.721], [0.955, 10.042, 16.254], [7.824, 0.866, 13.429], [6.409, 3.614, 15.108], [8.965, 2.652, 19.438], [1.683, 6.368, 18.03], [0.33, 4.247, 17.524], [3.774, 9.273, 12.085], [2.491, 5.84, 14.304], [2.076, 7.043, 12.056], [4.142, 8.639, 16.109], [4.613, 10.486, 19.86]]}, "run_times": ["melt and quench of 2 cells with the learned potential PET-MAD, 64 runs (168 atoms): 3,961 to 6,236 s each on 4 vCPUs (AMD EPYC, Intel Xeon).", "r²SCAN relaxation, 126 runs (168 atoms): 419 to 7,261 s each on 16 vCPUs (AMD EPYC, Intel Xeon).", "HSE06 single point, 4 runs (168 atoms): 572 to 2,660 s each on 16 vCPUs (AMD EPYC, Intel Xeon).", "r²SCAN relaxation, with no result as it passed its time limit: 21,604 s on 16 vCPUs (AMD EPYC)."]}